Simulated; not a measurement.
{"step": "RuO4* → RuO3* + O*", "face": "CsCl-type RuSi(110)", "about": "Part of a network of reactions for the thermal atomic layer deposition of RuSi on itself. The slab was cut from the crystal at rev-vdW-DF2's lattice (a = 2.931 Å), and is 6.3 Å thick, with its lowest 50% of atoms held and Ru and Si outermost. In rev-vdW-DF2 it had the lowest surface energy of 8 endings of 5 low-index faces that aren't polar, each in its smallest cell, at chemical potentials midway between those of the film's equilibria with its two neighbouring solids. In rev-vdW-DF2's tests of this slab with Cl, CO and an adatom, a finer k-mesh than the energies' moved an energy of adsorption by up to 0.03 eV (1.5%), a wider cell (where the site was the same) by 0.02 eV (1.1%), and more held layers by 0.04 eV (2.2%), where the percentages are of those energies' mean size. The film is taken to be this form of the crystal, though it may grow in another, or be amorphous.", "method": "Plane-wave PAW DFT in our DFT code. rev-vdW-DF2 made the structures and vibrations, from starts that learned potentials proposed, and r²SCAN+rVV10, optB88-vdW and RPBE are single points on those structures. optB88-vdW is close kin to rev-vdW-DF2, so their agreement shows little, and RPBE has no dispersion, so it binds large fragments too weakly. A star marks what is adsorbed. Each fragment is alone in its cell on a clean face, where a film that grows is crowded and rough. Energies are electronic, with no zero-point energy unless they say so. The slab is Ru32Si32, with its lowest 32 atoms held, in a cell of 0.97 nm² by 22.5 Å, with a dipole correction. Its k-mesh is 2×2 shifted for structures and 3×3 for energies, which are extrapolated from a Gaussian smearing of 0.2 eV. Each energy had a search for lower electronic states. rev-vdW-DF2's also tested for a magnet, and the other methods have spin only where it found one. Wavenumbers are with the slab held still, so by the reduced mass the stretch of a bond to one of its atoms is too low, by up to about half where that atom is much the lighter. Reactants and products are each at their lowest found, and apart, from runs that aren't among those timed here. For a metal complex that any cycle doses, a whole silane, H2, O2, O3 and N2O, that is only among the forms in which it lands from the gas. Free molecules and solids were relaxed in rev-vdW-DF2 too, in cells and meshes of their own, and each method has one cutoff for them and the slab. Atoms count as bonded within 1.22 times the sum of their covalent radii plus 0.1 Å, and hollows of different stacking aren't told apart.", "search": "The learned potential PET-MAD began 18 scans and 40 guesses with the bonds half made, and refined the lowest, which it also tried at 24 other places. Another learned potential climbed from 32 copies of the lowest tops. DFT tried 3 of the lowest paths, and a lower one may exist. Moves between sites and conformers are taken to be faster than the step. One calculator jumped between all these structures, which is the likely cause of any warning on its trajectory's energy.", "known_errors": ["Against 15 barriers of small molecules on Ru, Rh, Ir and NiAl, derived from measurements (three are those of functionals that match molecular beams, one of them RPBE), the mean absolute error was 0.41 eV (46% of the mean size) in rev-vdW-DF2, 0.50 (55%) in r²SCAN+rVV10, 0.35 (39%) in optB88-vdW and 0.16 (18%) in RPBE. On average rev-vdW-DF2 put the 7 from the gas 0.56 eV (77%) too low, the 5 splittings on the surface 0.29 eV (31%) too low and the 3 recombinations 0.28 eV (22%) too high. In rev-vdW-DF2, 29 differences between them of over 0.2 eV (0.87 on average) were 58% off, and 86% had the right sign. So rev-vdW-DF2 missed our pass mark (0.2 eV and 25%, with differences under 50% off and 85% right in sign). RPBE met it. Trends between faces are barely tested. No measured case had a halogen, a precursor or a large ligand, or was on Mo or a silicide.", "In all 26 whole reactions that were checked against tabulated enthalpies (of metal halides, carbonyls and RuO₄), all four methods put the way from the gaseous precursor to the film too far uphill, by a mean 1.6 to 1.9 eV a molecule (47% to 57% of the mean size). Their spread doesn't show this error, and how it's shared among the steps is unknown.", "A random 162 steps were searched again on PET-MAD alone, about three times as hard and from another seed. In rev-vdW-DF2 its top was over 0.1 eV lower (about 14% of a typical barrier) in 24, and that much higher in 11. Only 10 of the lower ones were converged saddles that lead to the products, and those were at most 0.5 eV lower.", "As a test of the program alone, VASP made r²SCAN+rVV10 single points on the same structures for 1099 steps of smaller fragments without spin. Its barriers differed from our DFT code's by a mean 0.004 eV (0.6% of their mean size), and by at most 0.03."], "outcome": "The top is a saddle that was converged on DFT's forces, with a negative curvature along its mode. DFT relaxations from its two sides gave the structures before and after it. Those could stop at 0.05 eV/Å, so either may be a shelf and no true minimum.", "top_above_the_reactants_eV": {"rev-vdW-DF2": 0.89, "r²SCAN+rVV10": 0.9, "optB88-vdW": 1.06, "RPBE": 0.84, "range": "0.22 eV, 24% of their mean size (0.17 eV without RPBE)"}, "top_above_the_free_molecule_eV": {"rev-vdW-DF2": -3.86, "r²SCAN+rVV10": -4.54, "optB88-vdW": -4.19, "RPBE": -2.31, "range": "2.23 eV, 60% of their mean size (0.68 eV without RPBE)", "signs": "agree"}, "rates": {"about": "By transition-state theory, at kT/h over the highest in free energy of the top and the two sides, with no tunnelling, diffusion or count of equivalent paths. Where two fragments meet, a constant is per site, and is to be multiplied by both coverages. The adsorbate's atoms vibrate harmonically on a rigid slab, with imaginary modes and those under 50 cm⁻¹ raised to that, which understates the entropy of what is loosely bound.", "°C": [200, 300, 400], "forward": {"rev-vdW-DF2_zero_point_change_to_the_top_eV": -0.02, "rev-vdW-DF2_prefactor_over_the_top_at_300_°C_per_s": "2.5e+13", "log10_rate_constant_per_s": {"rev-vdW-DF2": [4.2, 5.8, 7.0], "r²SCAN+rVV10": [4.1, 5.7, 6.9], "optB88-vdW": [2.3, 4.3, 5.7], "RPBE": [4.7, 6.2, 7.3], "range": [2.4, 1.9, 1.6], "range_without_RPBE": [1.9, 1.5, 1.3]}}, "from_the_gas": {"about": "Of an ideal gas that is trapped at every collision, and then either leaves or takes this step, on 15 sites a nm².", "collisions_per_site_and_s_at_10_Pa": [6300.0, 5700.0, 5300.0], "log10_chance_per_collision": {"rev-vdW-DF2": [0.0, 0.0, 0.0], "r²SCAN+rVV10": [0.0, 0.0, 0.0], "optB88-vdW": [0.0, 0.0, 0.0], "RPBE": [0.0, 0.0, 0.0], "range": [0.0, 0.0, 0.0], "range_without_RPBE": [0.0, 0.0, 0.0]}}}, "in_rev-vdW-DF2": {"apart": {"RuO4*": "Ru to 1 Ru and 3 Si; O to 1 Si (×4)", "O*": "O to 2 Ru and 1 Si"}, "along_the_path": {"before": {"eV_against_the_top_on_the_structures_mesh": -0.51, "parting_Ru1–O4_Å": 2.05, "bonded": "Ru to 1 Ru and 2 Si; O to 1 Si (×2); O to 1 Ru and 1 Si"}, "top": {"eV_against_the_top_on_the_structures_mesh": 0.0, "parting_Ru1–O4_Å": 3.17, "bonded": "Ru to 1 Ru and 1 Si; O to 1 Si (×2); O to 1 Ru and 1 Si"}, "after": {"eV_against_the_top_on_the_structures_mesh": -0.36, "parting_Ru1–O4_Å": 3.62, "bonded": "Ru to 1 Ru and 1 Si; O to 1 Si (×2); O to 1 Ru and 2 Si"}}, "at_the_top": {"bonds_to_the_slab_Å": {"Ru1–Ru(s)": [2.5], "Ru1–Si(s)": [2.83], "O2–Si(s)": [1.65], "O3–Si(s)": [1.73], "O4–Si(s)": [1.62], "O4–Ru(s)": [2.13]}, "own_bonds_Å": {"Ru1–O2": 2.02, "Ru1–O3": 1.95, "Ru1–O5": 1.67}, "bader_charge_e": -3.3, "bader_charges_e": {"Ru1": 1.25, "O2": -1.32, "O3": -1.22, "O4": -1.39, "O5": -0.62}, "work_function_eV": {"clean": 5.14, "with_it": 5.63}, "d_band_centre_of_the_bonded_atoms_when_clean_eV": -1.33, "largest_move_of_a_slab_atom_Å": 1.45, "wavenumbers_cm-1": "102i 81 97 114 145 178 214 250 342 415 477 526 667 722 939", "structure_Å": "Ru1 0.00 0.00 2.14; O2 -1.97 0.38 1.96; O3 0.31 1.79 1.43; O4 -2.12 -2.27 1.52; O5 0.74 -0.87 3.35; Si(s) -0.52 1.66 -0.09; Ru(s) 0.55 -0.84 -0.15; Si(s) -2.83 -0.83 1.25; Ru(s) -1.20 -3.26 -0.12"}}, "notes": ["RuO3* has no energy, as no state of it was found."], "notes_on_the_results": {"doubts": ["The top moves an atom of the slab by 1.45 Å, so it doesn't simply lie on the face as that was cut."]}, "run_times": ["a search for a fragment's poses with the learned potential PET-MAD (69 atoms): 802 s on 16 vCPUs (AMD EPYC).", "a search for a step's saddles with the learned potential PET-MAD (69 atoms): 1,133 s on 16 vCPUs (AMD EPYC).", "rev-vdW-DF2 search for a saddle and its ends in our DFT code, with the learned potential PET-MAD choosing the steps, 2 runs (69 atoms): 520 to 812 s each on 16 vCPUs (AMD EPYC).", "rev-vdW-DF2 relaxation of a slab in our DFT code (64 atoms): 22 s on 16 vCPUs (AMD EPYC).", "rev-vdW-DF2 single point on a slab in our DFT code, with a search for lower electronic states, 3 runs (64 to 69 atoms): 13 to 382 s each on 16 vCPUs (AMD EPYC).", "r²SCAN+rVV10 single point on a slab in our DFT code, with a search for lower electronic states, 2 runs (64 to 69 atoms): 57 to 199 s each on 16 vCPUs (AMD EPYC).", "optB88-vdW single point on a slab in our DFT code, with a search for lower electronic states, 2 runs (64 to 69 atoms): 25 to 46 s each on 16 vCPUs (AMD EPYC).", "RPBE single point on a slab in our DFT code, with a search for lower electronic states, 2 runs (64 to 69 atoms): 15 to 32 s each on 16 vCPUs (AMD EPYC).", "searches for saddles and their ends with a learned potential, and not DFT (69 atoms): 23 s on one shared H100.", "rev-vdW-DF2 force constants of an adsorbate by finite differences in our DFT code (69 atoms): 357 s on 16 vCPUs (AMD EPYC)."]}